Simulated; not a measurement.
{"formula": "K3CeAc2O6", "space_group": "C2/m", "property": "magnetic ground state among collinear orders", "method": {"name": "r²SCAN+U (U = 1 eV on Ce)", "program": "dft", "known_error": "On oxides and halides of Ce and uranium we have tested it on only two measured magnets, which are too few to give its error."}, "notes": ["The moments are spins alone, and a site's is that within a sphere whose radius is about 0.4 of its atom's shortest bond.", "The values with spin–orbit coupling rest on a further run, with no atom moved and the spins started along c. All the others leave it out. A small change in Ce's spin doesn't show that the coupling matters little.", "The electrons with a U may settle in several states, and this is the lowest that a search found in this cell. The moment on Ce is the spin alone, without the orbital moment, which opposes the spin and is usually larger.", "In our tests on UO₂, CeO₂ and CeF₃, the gap in r²SCAN+U was about 1 to 3 eV too narrow (against the measured gaps in Chen and Kaltsoyannis, J. Phys. Chem. C 126, 11426, 2022; Lukens et al., Chemical Science, 2023; and Itoh et al., Journal of Luminescence, 2009)."], "caution": "Some of these results are doubtful; see the notes after them.", "structure": {"cell": {"a": 6.561, "b": 11.37, "c": 6.62, "beta": 109.24}, "sites": [["K", "2a", 0, 0, 0], ["K", "4g", 0, 0.3383, 0], ["Ce", "2d", 0, 0.5, 0.5], ["Ac", "4h", 0, 0.1669, 0.5], ["O", "4i", 0.2426, 0, 0.695], ["O", "8j", 0.2262, 0.339, 0.696]], "relaxed_in": "r²SCAN+U (U = 1 eV on Ce)", "starting_structure": "a calculated one from the Alexandria database"}, "values": {"magnetic_order": "ferromagnetic", "kind_of_order_is_decided_in_this_method": false, "net_moment_μB_per_formula_unit": 1.0, "magnetisation_T": 0.05, "site_moments_μB": {"Ce": 0.93}, "with_spin_orbit": {"sizes_of_spin_moments_μB": {"Ce": 0.92}, "net_spin_moment_μB_per_formula_unit": 0.99}, "without_it_on_the_same_k_points": {"sizes_of_spin_moments_μB": {"Ce": 0.93}, "net_spin_moment_μB_per_formula_unit": 1.0}, "list_of_orders": [{"order": "spins opposed in none of the Ce–Ce pairs at 6.56 Å and all at 6.62 Å", "energy_meV_per_magnetic_atom": 0.0}, {"order": "parallel spins", "energy_meV_per_magnetic_atom": 0}, {"order": "spins opposed in 2/3 of the Ce–Ce pairs at 6.56 Å and all at 6.62 Å", "energy_meV_per_magnetic_atom": 0.1}, {"order": "spins opposed in 2/3 of the Ce–Ce pairs at 6.56 Å and none at 6.62 Å", "energy_meV_per_magnetic_atom": 0.1}]}, "ground_state": {"method": "r²SCAN+U", "program": "dft", "energy_above_hull_meV_per_atom": 4}, "notes_on_the_results": {"notes": ["By their coarse meshes of k-points, the list's energies can be several meV off.", "The lowest orders that were compared lie within 1 meV per magnetic atom of each other, so in this method the crystal would order only below about 10 K, if at all, unless other pairs of spins couple more strongly.", "The magnetic order is undecided, since the lowest states are too close to rank with confidence. One of them has opposed spins and no net moment, and the values are for another.", "This is the lowest state found from seven collinear starts. The list's distances and energies, per Ce, are from rougher runs with fewer k-points, on the structure relaxed from parallel spins. With the full k-points, and relaxed only where that promised a gain, the best other state lies within 0.1 meV per Ce of it. The list leaves out the state without moments, which lies at +864."]}}